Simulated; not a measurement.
{"material": "amorphous Si₀.₉Zr₀.₁O₂ on monolayer WS₂", "family": "amorphous insulators on monolayer channels", "design": {"channel": "WS2", "host": "Si", "guest": "Zr", "share": 0.1, "nitrogen": 0}, "what": "one cell of amorphous Si₀.₉Zr₀.₁O₂", "formula": "Zr4O76Si34", "method": "Quenched from the melt with the learned potential PET-MAD, which also gave the vibrations, and relaxed with its cell in r²SCAN (our DFT code). The gap with vibrations is from one snapshot, so its difference from the gap at rest is noisy. A gap is at Γ. It passes over one filled level for every 20 anions, and up to as many empty ones that are spread over fewer than ten atoms. The optical permittivity is from r²SCAN in VASP.", "check_against_measurements": {"summary": "This method failed its check, against 20 barriers for holes by photoemission on MoS₂ and WS₂ of one or more layers. A change of insulator was 1.31 eV off (root mean square), where 0.5 was allowed and predicting no change gives 1.28. The values were 1.0 eV off, and the worst, one each of TiO₂ and ZnO, 2.5 eV. Three changes of channel on silica were 0.95 eV off, against 0.57. Six conduction edges by internal photoemission were from 0.4 eV too low to 1.4 eV too high. These figures are from before hydrogen was tethered to the anions in the melt. The channel's gap, which the barrier for electrons subtracts, is unchecked, as are the density, the permittivity and the bonds.", "properties": {}}, "caveats": ["By our own rule, a cell is partly crystallised if its cations' strongest Bragg peak is over half a perfect crystal's. Glassy ones have 0.15 to 0.4 of it, and some lie between.", "The hybrid's gaps of these glasses can miss those of real films by about 2 eV either way. Silica's is 9.9 eV against a measured 8.9 (Afanas'ev and Stesmans, 2000)."], "quench_ps": 13.8, "partly_crystallised": false, "density_g_cm3": 2.488, "optical_permittivity_zz": 2.299, "gap_ev": {"r2scan": 5.732, "hse06": 6.931, "dielectric_dependent_pbe0": 9.634, "dielectric_dependent_pbe0_with_vibrations": 9.374}, "cations": {"Si": {"anions_around": 4.0, "median_bond_angstrom": 1.62}, "Zr": {"anions_around": 5.0, "median_bond_angstrom": 1.999}}, "largest_force_left_ev_angstrom": 0.048, "structure_from_learned_potential": {"lattice_angstrom": [[11.928, 0.0, 0.0], [0.0, 11.928, 0.0], [0.0, 0.0, 11.928]], "sites_fractional": [["O", 0.8352, 0.6662, 0.8871], ["O", 0.6359, 0.2565, 0.2851], ["O", 0.0118, 0.4389, 0.3568], ["Si", 0.069, 0.9242, 0.2988], ["Si", 0.9077, 0.9869, 0.7699], ["O", 0.9818, 0.7472, 0.5445], ["O", 0.9627, 0.2908, 0.8892], ["Si", 0.2019, 0.8466, 0.0945], ["Si", 0.2918, 0.6133, 0.4762], ["O", 0.4647, 0.6799, 0.1142], ["Si", 0.8684, 0.6674, 0.5456], ["O", 0.3277, 0.8571, 0.1425], ["O", 0.2387, 0.0191, 0.8219], ["Si", 0.9142, 0.846, 0.4689], ["Si", 0.3538, 0.9552, 0.7909], ["Si", 0.5305, 0.3383, 0.312], ["Zr", 0.8575, 0.1267, 0.5719], ["O", 0.5277, 0.9037, 0.0925], ["Si", 0.2677, 0.3198, 0.6893], ["O", 0.435, 0.5813, 0.7319], ["O", 0.3158, 0.2967, 0.5631], ["O", 0.6549, 0.5816, 0.7933], ["Si", 0.4538, 0.8084, 0.1563], ["Si", 0.0267, 0.2378, 0.9958], ["O", 0.1959, 0.733, 0.0228], ["O", 0.8439, 0.4581, 0.7994], ["O", 0.223, 0.3652, 0.3659], ["Si", 0.5567, 0.524, 0.7199], ["O", 0.8279, 0.6426, 0.672], ["Si", 0.303, 0.2759, 0.4273], ["O", 0.6671, 0.5296, 0.0646], ["O", 0.9607, 0.5312, 0.0801], ["O", 0.8486, 0.2538, 0.6976], ["O", 0.5247, 0.2519, 0.9275], ["O", 0.9317, 0.8546, 0.7904], ["Zr", 0.475, 0.0102, 0.9833], ["Si", 0.7561, 0.2315, 0.3465], ["O", 0.1901, 0.0497, 0.5927], ["O", 0.9412, 0.8164, 0.0079], ["O", 0.3923, 0.5185, 0.4824], ["O", 0.4322, 0.4484, 0.9497], ["O", 0.4912, 0.41, 0.2033], ["O", 0.5534, 0.6407, 0.399], ["Si", 0.9396, 0.7573, 0.8851], ["O", 0.8529, 0.9716, 0.1485], ["O", 0.6368, 0.1603, 0.7572], ["O", 0.807, 0.0118, 0.6848], ["O", 0.4549, 0.0543, 0.7965], ["O", 0.9492, 0.1581, 0.0733], ["O", 0.0504, 0.685, 0.8649], ["Zr", 0.507, 0.5207, 0.0824], ["Si", 0.4761, 0.7521, 0.3982], ["O", 0.5076, 0.8244, 0.5081], ["O", 0.7418, 0.1578, 0.4579], ["O", 0.7985, 0.7654, 0.4756], ["O", 0.7483, 0.2895, 0.8977], ["O", 0.0177, 0.0605, 0.7365], ["O", 0.0745, 0.3385, 0.0727], ["O", 0.1318, 0.1634, 0.9521], ["Si", 0.8543, 0.3214, 0.8119], ["Si", 0.8344, 0.8546, 0.0853], ["O", 0.1649, 0.9529, 0.0183], ["Si", 0.5792, 0.0407, 0.7336], ["O", 0.82, 0.5273, 0.275], ["O", 0.8341, 0.1652, 0.2568], ["O", 0.3354, 0.0905, 0.0117], ["O", 0.2648, 0.6468, 0.6049], ["O", 0.6384, 0.9466, 0.8158], ["O", 0.1195, 0.8469, 0.1998], ["O", 0.8498, 0.031, 0.8883], ["O", 0.5796, 0.4232, 0.4056], ["O", 0.7984, 0.7487, 0.1583], ["Si", 0.1413, 0.4673, 0.333], ["Si", 0.7267, 0.9835, 0.9151], ["Si", 0.9164, 0.0871, 0.184], ["Si", 0.7914, 0.5824, 0.7863], ["O", 0.1604, 0.2389, 0.7081], ["O", 0.2567, 0.6422, 0.8276], ["Si", 0.4468, 0.9299, 0.5634], ["Si", 0.2371, 0.0358, 0.4657], ["O", 0.1508, 0.4986, 0.2009], ["Si", 0.6455, 0.208, 0.8852], ["O", 0.5506, 0.0086, 0.6074], ["Si", 0.5289, 0.5279, 0.4704], ["O", 0.969, 0.8455, 0.3437], ["O", 0.1643, 0.9497, 0.3922], ["O", 0.0264, 0.0457, 0.2522], ["Si", 0.2997, 0.579, 0.7172], ["O", 0.2448, 0.1559, 0.4054], ["O", 0.2459, 0.4539, 0.704], ["Si", 0.4563, 0.3513, 0.8594], ["O", 0.5439, 0.3957, 0.764], ["O", 0.3658, 0.9903, 0.4757], ["O", 0.1826, 0.5714, 0.4104], ["O", 0.3441, 0.7186, 0.4086], ["O", 0.4942, 0.8203, 0.2851], ["O", 0.5917, 0.5308, 0.59], ["O", 0.7324, 0.8787, 0.9963], ["Si", 0.1646, 0.6456, 0.9254], ["O", 0.9121, 0.9741, 0.5037], ["O", 0.8715, 0.5451, 0.4868], ["O", 0.3947, 0.8877, 0.901], ["Si", 0.083, 0.473, 0.085], ["Si", 0.2151, 0.0595, 0.9527], ["Si", 0.8804, 0.4642, 0.3782], ["O", 0.6512, 0.0914, 0.9673], ["O", 0.3538, 0.2927, 0.7928], ["O", 0.156, 0.5227, 0.9813], ["Zr", 0.8117, 0.5871, 0.1261], ["O", 0.8192, 0.3445, 0.3898], ["O", 0.0159, 0.1789, 0.5509], ["O", 0.4249, 0.2737, 0.3676], ["O", 0.37, 0.8945, 0.6725], ["Si", 0.0968, 0.1334, 0.6477]]}, "structure_after_r2scan": {"lattice_angstrom": [[12.039, 0.004, -0.215], [0.004, 11.668, -0.091], [-0.215, -0.091, 12.053]], "sites_fractional": [["O", 0.8421, 0.67, 0.8805], ["O", 0.6287, 0.2525, 0.2802], ["O", 0.0113, 0.4341, 0.3586], ["Si", 0.0609, 0.9163, 0.2924], ["Si", 0.913, 0.9875, 0.7637], ["O", 0.9782, 0.7503, 0.5405], ["O", 0.9626, 0.2908, 0.887], ["Si", 0.2094, 0.8464, 0.1032], ["Si", 0.2928, 0.6137, 0.4789], ["O", 0.4753, 0.689, 0.1246], ["Si", 0.8656, 0.6695, 0.5423], ["O", 0.3308, 0.8598, 0.1625], ["O", 0.2437, 0.0113, 0.8309], ["Si", 0.9112, 0.8442, 0.457], ["Si", 0.361, 0.9525, 0.8037], ["Si", 0.5248, 0.3337, 0.314], ["Zr", 0.8578, 0.1263, 0.564], ["O", 0.5277, 0.9205, 0.1136], ["Si", 0.2747, 0.3183, 0.686], ["O", 0.4373, 0.5927, 0.7376], ["O", 0.3218, 0.289, 0.5628], ["O", 0.659, 0.5911, 0.7932], ["Si", 0.4593, 0.8186, 0.1725], ["Si", 0.0263, 0.2348, 0.9933], ["O", 0.2124, 0.7329, 0.0263], ["O", 0.8446, 0.4607, 0.7906], ["O", 0.2198, 0.3588, 0.369], ["Si", 0.5562, 0.531, 0.7259], ["O", 0.8232, 0.6483, 0.6655], ["Si", 0.3032, 0.2683, 0.4276], ["O", 0.6662, 0.5206, 0.0687], ["O", 0.9618, 0.5301, 0.0758], ["O", 0.8448, 0.2504, 0.6953], ["O", 0.5309, 0.2573, 0.9319], ["O", 0.9428, 0.8546, 0.7881], ["Zr", 0.4832, 0.0234, 0.9967], ["Si", 0.7524, 0.2303, 0.3379], ["O", 0.1835, 0.0443, 0.5922], ["O", 0.9381, 0.8258, 0.0054], ["O", 0.3905, 0.5147, 0.4872], ["O", 0.4301, 0.4535, 0.9557], ["O", 0.4873, 0.4144, 0.2106], ["O", 0.5514, 0.6341, 0.4054], ["Si", 0.9456, 0.7612, 0.8858], ["O", 0.8372, 0.9763, 0.1382], ["O", 0.6289, 0.17, 0.7527], ["O", 0.8169, 0.0053, 0.6712], ["O", 0.4563, 0.0578, 0.8046], ["O", 0.9478, 0.1564, 0.0677], ["O", 0.0558, 0.6871, 0.8753], ["Zr", 0.5084, 0.5246, 0.0905], ["Si", 0.477, 0.7495, 0.4073], ["O", 0.5046, 0.8142, 0.5248], ["O", 0.7424, 0.154, 0.4461], ["O", 0.7959, 0.7646, 0.4663], ["O", 0.751, 0.295, 0.8932], ["O", 0.0215, 0.0637, 0.7363], ["O", 0.0763, 0.3354, 0.0734], ["O", 0.1301, 0.1598, 0.9507], ["Si", 0.8541, 0.3219, 0.8081], ["Si", 0.826, 0.8564, 0.0725], ["O", 0.1756, 0.9554, 0.0281], ["Si", 0.5694, 0.0482, 0.7304], ["O", 0.828, 0.534, 0.2726], ["O", 0.8302, 0.1717, 0.2453], ["O", 0.3408, 0.1009, 0.0133], ["O", 0.2694, 0.6541, 0.6056], ["O", 0.6433, 0.9494, 0.7926], ["O", 0.1181, 0.8405, 0.1966], ["O", 0.8491, 0.0312, 0.8767], ["O", 0.5745, 0.4123, 0.4156], ["O", 0.7927, 0.7481, 0.1426], ["Si", 0.1389, 0.4639, 0.3364], ["Si", 0.7269, 0.9828, 0.897], ["Si", 0.9098, 0.0882, 0.1758], ["Si", 0.7929, 0.5878, 0.7793], ["O", 0.1666, 0.24, 0.7048], ["O", 0.2553, 0.6391, 0.8292], ["Si", 0.4369, 0.9207, 0.5736], ["Si", 0.2281, 0.025, 0.4681], ["O", 0.147, 0.4981, 0.2068], ["Si", 0.6467, 0.2142, 0.8809], ["O", 0.5296, 0.0189, 0.6063], ["Si", 0.5256, 0.5217, 0.4772], ["O", 0.9627, 0.8345, 0.3333], ["O", 0.1508, 0.9421, 0.3921], ["O", 0.0165, 0.0394, 0.2458], ["Si", 0.3031, 0.5846, 0.7176], ["O", 0.2454, 0.145, 0.4075], ["O", 0.2547, 0.4556, 0.6963], ["Si", 0.4574, 0.3562, 0.8647], ["O", 0.5436, 0.4033, 0.775], ["O", 0.3496, 0.9658, 0.4823], ["O", 0.1813, 0.5699, 0.4154], ["O", 0.3456, 0.7154, 0.4075], ["O", 0.5005, 0.8255, 0.3019], ["O", 0.5873, 0.527, 0.5975], ["O", 0.7262, 0.8767, 0.9781], ["Si", 0.1716, 0.6442, 0.9302], ["O", 0.912, 0.9769, 0.4862], ["O", 0.8727, 0.5427, 0.487], ["O", 0.4098, 0.8919, 0.9154], ["Si", 0.0842, 0.4728, 0.0868], ["Si", 0.2207, 0.0602, 0.9576], ["Si", 0.882, 0.4646, 0.3761], ["O", 0.6563, 0.0919, 0.9553], ["O", 0.3591, 0.2928, 0.7926], ["O", 0.1596, 0.5213, 0.9884], ["Zr", 0.8137, 0.5827, 0.122], ["O", 0.8135, 0.3471, 0.3824], ["O", 0.0138, 0.1826, 0.5516], ["O", 0.4195, 0.2664, 0.3627], ["O", 0.3735, 0.8869, 0.6871], ["Si", 0.0964, 0.1341, 0.6468]]}, "run_times": ["r²SCAN and HSE06 on the channel in our DFT code, 2 runs (3 to 12 atoms): 22 to 28 s each on 16 vCPUs (AMD EPYC, Intel Xeon).", "melt, quench and vibrations of the glass with PET-MAD, 6 runs (114 atoms): 2,374 to 2,482 s each on 4 vCPUs (AMD EPYC).", "r²SCAN relaxation of the glass in our DFT code, 6 runs (114 atoms): 124 to 277 s each on 16 vCPUs (AMD EPYC, Intel Xeon).", "levels of the glass in our DFT code, once with HSE06 and twice with dielectric-dependent PBE0, 6 runs (114 atoms): 188 to 464 s each on 16 vCPUs (AMD EPYC, Intel Xeon).", "melt and quench of the film with PET-MAD, 16 runs (135 atoms): 1,825 to 2,632 s each on 4 vCPUs (AMD EPYC).", "relaxation of the sheet on the film with PET-MAD and D3, 16 runs (171 atoms): 343 to 940 s each on 4 vCPUs (AMD EPYC).", "r²SCAN+rVV10 relaxation of the stack in our DFT code, 16 runs (171 atoms): 66 to 147 s each on 16 vCPUs (AMD EPYC, Intel Xeon)."]}